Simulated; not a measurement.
{"material": "amorphous SiO₂/largely crystalline HfO₂ with an oxide layer of 50% Ba and 50% Sr", "family": "dipole layers between amorphous silica and largely crystalline hafnia", "design": {"dopant": "Ba", "codopant": "Sr", "share": 50}, "added_cations_1e14_per_cm2": {"Ba": 3.63, "Sr": 3.63}, "method": "Learned potentials made this structure. NEP89 quenched the two films, and PET-MAD relaxed them, and then, with every mass set to 25 u, melted the middle of the stack at 5000 K, held it at 3200 K for 4.5 ps, cooled it to 1400 K in 9 ps and then to 100 K, and relaxed it. r²SCAN at 500 eV (PAW, Γ point, dipole correction) then relaxed it for up to 12 steps, towards 0.12 eV/Å. Atoms tagged 0 stayed where the potentials put them, and those tagged 2 moved as one body. The undoped stacks' and crystalline oxides' values were calculated beforehand in the DFT code, with the same PAW files. A threshold shift is the vacuum step of a blank, which is the same stack with a layer of HfO₂, less this stack's.", "check_against_measurements": "This method missed its check: for six elements, differences between mean shifts were 0.32 V off, where 0.25 was allowed and predicting no change gives 0.44. That supports a large change's direction, and not its size. The other quantities are unchecked. No measured shift was compared for Ba. Measured with Sr alone, in other stacks: the most negative of five caps of unknown dose (Kirsch et al., Applied Physics Letters, 2008), whose shifts were 0.25 to 0.6 V in size (Sivasubramani et al., VLSI Symposium 2007).", "limits": "There is no silicon channel, gate metal or fixed charge, and the layer was put at the interface by hand. The potentials have no explicit long-range electrostatics. PET-MAD's energies favour large dipoles more than r²SCAN's do, so it probably exaggerates differences between layers. The slab's free faces can set its gap. The melt's height is fixed by an assumed volume for each oxide, which the added thickness mostly repeats.", "note": "This is one small glass. Its step scatters from glass to glass by 0.6 to 1.2 V, depending on the layer, so only the mean of many is a prediction. A state's shares are as the DFT code divides it among the atoms, and another division would give other shares.", "zero_of_the_shifts": "The blank only adds HfO₂ to HfO₂, which should shift nothing, yet its vacuum step lies 0.26 ± 0.05 V from that of the stack with no layer, for an unknown cause. So the zero of these shifts is unsure by about that much, and those from the blank were mostly more negative than the measured ones.", "threshold_shift_of_all_cells_V": {"mean": -1.174, "standard_error": 0.09, "cells": 127, "mean_from_the_stack_with_no_layer": -0.912}, "r2SCAN": {"vacuum_step_hafnia_less_silica_eV": 1.556, "slab_gap_eV": 2.506, "highest_filled_state_shares": {"Si": 0.0, "O": 0.93, "Hf": 0.04, "Sr": 0.01, "Ba": 0.02}, "lowest_empty_state_shares": {"Si": 0.25, "O": 0.71, "Hf": 0.0, "Sr": 0.03, "Ba": 0.0}, "threshold_shift_V": -3.064, "largest_force_left_eV_per_angstrom": 0.105, "dopants": {"Ba": {"effective_coordination_number": 5.61, "oxygen_bond_angstrom": 2.692, "share_of_its_oxygens_on_Si": 0.63, "share_of_its_oxygens_on_Hf": 0.42}, "Sr": {"effective_coordination_number": 5.25, "oxygen_bond_angstrom": 2.532, "share_of_its_oxygens_on_Si": 0.67, "share_of_its_oxygens_on_Hf": 0.43}}, "Si_O_Si_bridges": 42, "oxygens_on_one_Si": 12, "O_O_bonds": 0}, "structure_from_the_learned_potentials": {"cell_angstrom": [10.5, 10.5, 30.0], "elements": "Si O O O O O O Si O Si O O Si O Si Si O O O O O O O Si O Si Si Si O Si O O Si O Si O O O Si Si O O O O O O Si Si O O O O O O Si Si O O O O O Si Si O O O O Si O Si O Si O Hf Hf O Hf Hf Hf O O Hf Hf O O Hf Hf O Hf O O O O O O O Hf O Hf Hf O O O Hf O O O O O O Hf O O Hf O O O Hf O O O Hf O O O Hf O Hf O O O O O O O Hf Hf O Hf Hf O O O O Sr Sr O Ba Ba Sr Sr O O O Ba Ba O O O O", "tags": "0001010101010001011001101010100111000001011010011110001100101100101111101222212122212212112121222111122122112211111112222221122111212121122121111111111111111111", "positions_angstrom": [[4.192, 7.309, 6.609], [10.113, 2.678, 7.285], [5.676, 0.878, 5.487], [3.831, 4.181, 11.955], [7.445, 2.252, 6.992], [4.682, 6.626, 12.5], [2.158, 2.069, 6.763], [5.914, 7.744, 12.156], [2.629, 6.923, 6.381], [0.899, 7.965, 15.524], [1.363, 6.406, 8.709], [4.682, 5.882, 10.045], [7.486, 5.762, 8.943], [6.693, 7.176, 8.83], [5.198, 10.013, 6.306], [8.403, 0.247, 10.19], [8.448, 8.192, 6.742], [7.748, 5.141, 10.396], [10.024, 6.458, 10.854], [10.499, 6.681, 6.342], [5.989, 3.708, 5.619], [1.989, 6.793, 15.608], [0.994, 8.526, 10.317], [3.377, 1.341, 7.559], [9.502, 10.166, 11.278], [1.363, 6.176, 7.082], [9.464, 9.51, 17.134], [5.959, 2.256, 6.369], [5.949, 8.71, 13.388], [1.162, 3.162, 7.445], [6.44, 9.789, 7.327], [8.885, 5.269, 12.996], [1.001, 6.876, 10.262], [0.569, 0.703, 9.71], [8.837, 1.728, 7.59], [5.156, 6.067, 6.249], [8.263, 9.516, 9.145], [6.666, 4.734, 7.989], [5.213, 7.354, 9.447], [3.792, 5.721, 11.445], [4.788, 8.552, 5.703], [7.244, 1.03, 13.854], [4.822, 3.524, 14.423], [4.737, 2.256, 7.469], [7.061, 0.509, 11.057], [1.644, 3.34, 9.001], [6.424, 5.077, 6.395], [6.97, 1.58, 12.4], [7.923, 2.748, 11.92], [8.161, 8.554, 17.087], [1.574, 9.242, 14.791], [8.926, 6.031, 8.26], [8.643, 1.626, 9.197], [3.774, 10.405, 6.975], [1.711, 1.464, 12.724], [8.613, 5.981, 11.651], [4.245, 7.67, 8.206], [7.83, 5.786, 5.894], [5.33, 8.344, 10.706], [1.404, 4.589, 6.758], [5.423, 2.148, 12.11], [0.593, 10.001, 10.842], [8.938, 6.659, 6.749], [8.978, 0.225, 6.977], [3.19, 1.812, 13.312], [2.813, 1.052, 9.056], [2.275, 6.298, 11.165], [1.67, 1.916, 9.841], [1.692, 2.398, 11.357], [4.331, 2.979, 13.039], [7.464, 7.204, 11.837], [8.029, 9.513, 7.535], [6.099, 9.725, 18.908], [9.584, 1.543, 24.086], [4.336, 9.376, 22.985], [0.838, 7.937, 24.51], [6.085, 1.541, 24.087], [0.642, 3.316, 18.871], [9.584, 6.792, 24.085], [4.342, 9.635, 20.852], [2.586, 8.26, 22.693], [7.834, 9.379, 22.989], [2.586, 6.789, 24.082], [4.329, 4.39, 20.88], [0.832, 5.497, 24.452], [0.835, 4.126, 22.984], [9.572, 5.838, 20.439], [7.83, 5.499, 24.459], [2.629, 0.358, 20.435], [0.752, 4.386, 20.811], [7.836, 2.691, 24.513], [4.321, 6.892, 20.44], [6.086, 3.012, 22.697], [0.911, 3.11, 16.937], [7.836, 7.941, 24.513], [4.335, 7.938, 24.511], [7.834, 4.129, 22.987], [2.604, 4.287, 18.895], [7.722, 8.39, 19.221], [6.096, 0.572, 20.37], [7.896, 9.679, 20.827], [2.585, 3.009, 22.692], [4.333, 2.688, 24.511], [4.369, 8.382, 18.78], [7.83, 0.25, 24.461], [9.573, 0.29, 22.502], [7.824, 3.544, 16.912], [9.56, 9.893, 18.753], [0.838, 2.688, 24.51], [2.581, 0.285, 22.5], [2.616, 5.746, 20.358], [7.793, 6.945, 20.692], [9.58, 7.305, 18.942], [4.438, 3.163, 19.063], [6.189, 7.17, 18.746], [4.415, 8.559, 16.893], [9.486, 2.081, 18.84], [0.836, 9.376, 22.985], [9.584, 8.264, 22.697], [6.08, 0.289, 22.501], [0.832, 0.247, 24.454], [4.335, 4.127, 22.984], [2.582, 5.535, 22.5], [7.83, 1.68, 20.635], [7.856, 4.414, 20.757], [6.086, 6.789, 24.086], [6.079, 5.538, 22.499], [6.048, 5.817, 20.367], [3.876, 2.42, 17.334], [0.462, 8.688, 17.079], [4.336, 0.246, 24.457], [0.882, 6.906, 20.684], [6.086, 8.262, 22.698], [4.208, 1.638, 20.36], [9.573, 5.539, 22.5], [7.804, 3.251, 18.917], [9.567, 0.697, 20.355], [9.585, 3.014, 22.697], [2.585, 1.54, 24.084], [0.94, 8.307, 19.205], [4.335, 5.496, 24.456], [2.554, 9.714, 18.819], [1.086, 1.64, 20.056], [2.506, 7.128, 18.747], [1.414, 0.84, 16.13], [3.82, 8.224, 14.717], [6.191, 1.955, 18.787], [8.544, 9.223, 13.91], [6.006, 1.57, 16.234], [8.739, 6.058, 16.84], [6.423, 3.036, 10.028], [1.563, 10.443, 12.054], [9.495, 0.176, 16.068], [5.974, 4.498, 18.833], [9.084, 3.142, 14.429], [2.884, 4.506, 16.155], [0.65, 1.748, 13.847], [9.576, 4.683, 18.749], [0.801, 9.645, 20.831], [9.933, 7.452, 15.104]]}, "structure_after_r2SCAN": {"cell_angstrom": [10.5, 10.5, 30.0], "elements": "Si O O O O O O Si O Si O O Si O Si Si O O O O O O O Si O Si Si Si O Si O O Si O Si O O O Si Si O O O O O O Si Si O O O O O O Si Si O O O O O Si Si O O O O Si O Si O Si O Hf Hf O Hf Hf Hf O O Hf Hf O O Hf Hf O Hf O O O O O O O Hf O Hf Hf O O O Hf O O O O O O Hf O O Hf O O O Hf O O O Hf O O O Hf O Hf O O O O O O O Hf Hf O Hf Hf O O O O Sr Sr O Ba Ba Sr Sr O O O Ba Ba O O O O", "tags": "0001010101010001011001101010100111000001011010011110001100101100101111101222212122212212112121222111122122112211111112222221122111212121122121111111111111111111", "positions_angstrom": [[4.192, 7.309, 6.609], [10.113, 2.678, 7.285], [5.676, 0.878, 5.487], [3.772, 4.158, 11.84], [7.445, 2.252, 6.992], [4.686, 6.584, 12.457], [2.158, 2.069, 6.763], [5.902, 7.715, 12.142], [2.629, 6.923, 6.381], [0.875, 8.278, 15.316], [1.363, 6.406, 8.709], [4.682, 5.87, 10.0], [7.486, 5.762, 8.943], [6.693, 7.176, 8.83], [5.198, 10.013, 6.306], [8.381, 0.26, 10.196], [8.448, 8.192, 6.742], [7.753, 5.134, 10.385], [10.021, 6.443, 10.849], [10.499, 6.681, 6.342], [5.989, 3.708, 5.619], [2.002, 7.15, 15.504], [0.956, 8.527, 10.267], [3.377, 1.341, 7.559], [9.51, 10.191, 11.242], [1.363, 6.176, 7.082], [9.339, 9.95, 16.807], [5.959, 2.256, 6.369], [5.936, 8.701, 13.354], [1.162, 3.162, 7.445], [6.44, 9.789, 7.327], [8.852, 5.258, 13.011], [0.984, 6.878, 10.262], [0.564, 0.701, 9.643], [8.837, 1.728, 7.59], [5.156, 6.067, 6.249], [8.263, 9.516, 9.145], [6.666, 4.734, 7.989], [5.213, 7.354, 9.447], [3.783, 5.711, 11.398], [4.788, 8.552, 5.703], [7.073, 1.094, 13.826], [4.72, 3.567, 14.305], [4.737, 2.256, 7.469], [7.04, 0.45, 11.07], [1.644, 3.34, 9.001], [6.424, 5.077, 6.395], [6.926, 1.611, 12.353], [7.927, 2.7, 11.789], [8.001, 9.04, 16.68], [1.56, 9.538, 14.577], [8.926, 6.031, 8.26], [8.643, 1.626, 9.197], [3.774, 10.405, 6.975], [1.713, 1.452, 12.704], [8.607, 5.971, 11.667], [4.245, 7.67, 8.206], [7.83, 5.786, 5.894], [5.302, 8.342, 10.699], [1.404, 4.589, 6.758], [5.406, 2.196, 11.986], [0.586, 10.01, 10.791], [8.938, 6.659, 6.749], [8.978, 0.225, 6.977], [3.252, 1.708, 13.179], [2.813, 1.052, 9.056], [2.276, 6.323, 11.139], [1.662, 1.912, 9.839], [1.66, 2.403, 11.338], [4.296, 2.964, 12.935], [7.444, 7.192, 11.792], [8.029, 9.513, 7.535], [5.957, 10.324, 18.533], [9.358, 2.064, 23.723], [4.11, 9.897, 22.622], [0.611, 8.458, 24.147], [5.859, 2.062, 23.724], [0.421, 3.819, 18.523], [9.358, 7.313, 23.722], [4.106, 10.15, 20.403], [2.36, 8.781, 22.33], [7.608, 9.9, 22.626], [2.36, 7.31, 23.719], [4.088, 4.908, 20.496], [0.606, 6.018, 24.089], [0.609, 4.647, 22.621], [9.349, 6.353, 20.085], [7.604, 6.02, 24.096], [2.382, 0.95, 20.096], [0.546, 4.914, 20.441], [7.61, 3.212, 24.149], [4.099, 7.434, 20.159], [5.859, 3.533, 22.334], [0.662, 3.453, 16.601], [7.61, 8.462, 24.15], [4.108, 8.459, 24.148], [7.608, 4.65, 22.624], [2.382, 4.823, 18.48], [7.496, 8.896, 18.856], [5.9, 1.132, 20.037], [7.7, 10.197, 20.447], [2.359, 3.53, 22.329], [4.107, 3.209, 24.148], [4.119, 8.995, 18.539], [7.604, 0.771, 24.098], [9.347, 0.811, 22.138], [7.694, 4.125, 16.63], [9.394, 10.392, 18.392], [0.612, 3.209, 24.147], [2.355, 0.806, 22.137], [2.4, 6.27, 19.998], [7.528, 7.469, 20.297], [9.35, 7.832, 18.618], [4.202, 3.674, 18.71], [5.872, 7.771, 18.373], [4.138, 9.602, 16.643], [9.244, 2.596, 18.522], [0.61, 9.897, 22.621], [9.358, 8.785, 22.334], [5.854, 0.81, 22.138], [0.606, 0.768, 24.091], [4.109, 4.648, 22.621], [2.356, 6.056, 22.136], [7.603, 2.207, 20.322], [7.638, 4.95, 20.381], [5.859, 7.31, 23.723], [5.853, 6.059, 22.136], [5.79, 6.348, 20.002], [3.535, 2.69, 17.113], [0.298, 9.073, 16.775], [4.11, 0.768, 24.094], [0.665, 7.425, 20.347], [5.86, 8.783, 22.334], [3.996, 2.182, 20.05], [9.347, 6.06, 22.137], [7.571, 3.788, 18.575], [9.329, 1.21, 20.023], [9.359, 3.534, 22.334], [2.359, 2.061, 23.721], [0.703, 8.84, 18.922], [4.109, 6.017, 24.092], [2.224, 10.334, 18.466], [0.851, 2.194, 19.739], [2.344, 7.75, 18.459], [1.587, 1.044, 16.177], [3.782, 8.578, 14.636], [5.962, 2.501, 18.451], [8.478, 9.407, 13.746], [5.59, 1.343, 16.196], [8.584, 6.438, 16.44], [6.401, 3.08, 9.999], [1.567, 10.455, 11.975], [9.448, 0.589, 15.729], [5.718, 5.042, 18.454], [9.045, 3.087, 14.642], [2.638, 4.691, 15.688], [0.719, 1.874, 13.821], [9.408, 5.211, 18.395], [0.566, 10.195, 20.497], [9.97, 7.682, 14.802]]}, "run_times": ["melt and quench of 2 cells with the learned potential PET-MAD, 64 runs (160 atoms): 2,020 to 5,320 s each on 4 vCPUs (AMD EPYC, Intel Xeon).", "r²SCAN relaxation, 127 runs (160 atoms): 115 to 1,219 s each on 16 vCPUs (AMD EPYC, Intel Xeon).", "HSE06 single point, 4 runs (160 atoms): 393 to 486 s each on 16 vCPUs (AMD EPYC)."]}